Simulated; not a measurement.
{"formula": "Sr2CaMg5", "space_group": "I4/mmm", "property": "plasma frequency and Fermi velocity", "method": {"name": "r²SCAN", "program": "The DFT code and BoltzTraP2 26.3.1", "known_error": "In our tests on 28 metals, its plasma frequencies missed the measured ones by 13% in the median and were mostly too high, most of all in the magnets Fe and FeSn, at 1.7 and 2.6 times the measured."}, "notes": ["BoltzTraP2 interpolated the bands from 1391 irreducible k-points. The sums over the Fermi surface are at 300 K, without spin–orbit coupling. The plasma frequency is Drude's, unscreened. All electrons are taken to have one mean free path λ, which isn't calculated. Correlations that make electrons heavier are left out."], "structure": {"cell": {"a": 5.522, "c": 16.524}, "sites": [["Sr", "4e", 0, 0, 0.2567], ["Ca", "2a", 0, 0, 0], ["Mg", "2b", 0, 0, 0.5], ["Mg", "8g", 0, 0.5, 0.107]], "relaxed_in": "r²SCAN", "starting_structure": "a calculated one from the Alexandria database"}, "values": {"plasma_frequency_eV": 4.3, "rms_fermi_velocity_1e5_m_per_s": 5.38, "resistivity_times_mean_free_path_1e-16_ohm_m2": 15.3, "lowest_plasma_frequency_eV": 4.1, "highest_plasma_frequency_eV": 4.4, "resistivity_times_mean_free_path_along_best_axis_1e-16_ohm_m2": 15.3, "resistivity_times_mean_free_path_along_worst_axis_1e-16_ohm_m2": 15.3}, "ground_state": {"method": "r²SCAN", "program": "dft", "energy_above_hull_meV_per_atom": 90, "magnetic_order": "none"}, "notes_on_the_results": {"notes": ["The plasma frequency is 4.40 eV in the ab plane and 4.10 along c, with a root mean square of 4.30. On their own k-mesh, these sums have 0.77 states per eV and atom at the Fermi level."]}, "run_times": {"this_property": ["r²SCAN single point with band energies, 2 runs (8 atoms, 200 k-points): 13 s (bands at 38 k-points) and 19 s (bands at 87 k-points) on 4 vCPUs (Intel Xeon).", "r²SCAN single point with band energies, 7 runs (8 atoms, 200 k-points): from 7 s (bands at 210 k-points) to 20 s (bands at 1,391 k-points) on 16 vCPUs (AMD EPYC), summing to 85 s.", "BoltzTraP2, band interpolation and Boltzmann transport, 5 runs (8 atoms): from 4 s (6 bands, 38 irreducible k-points) to 14 s (6 bands, 1,391 irreducible k-points) on 4 vCPUs (AMD EPYC), summing to 34 s.", "Together these used 27 vCPU-minutes."]}}